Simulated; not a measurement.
{"material": "Tl on AlGaN₂(0001)", "family": "contacts to nitride semiconductors", "design": {"semiconductor": "AlGaN2", "face": "(0001)", "contact": "Tl"}, "name": "Tl on AlGaN₂(0001)", "semiconductor": "AlGaN2", "semiconductor_face": "(0001)", "contact": "Tl", "contact_structure": "hcp", "contact_space_group": "P6_3/mmc", "spin": "none, so any magnetic order is left out", "terminating_element": null, "segregated_element": null, "method": "Periodic cells of alternating semiconductor and contact, each with two interfaces and its own orientation of the contact, which takes the strain. The learned potential PET-MAD chose each cell's endings and arrangement. Our DFT code then relaxed all but the semiconductor's middle in r²SCAN (PAW, 480 eV). A barrier joins r²SCAN's Fermi level to the bulk's HSE06 band edges through the electrostatic potential in that middle, with spin–orbit coupling in the valence edge. It is the named face's, and the interface energy is the mean of that face's and the opposite one's. The interface energy is against the bulk semiconductor and the strained contact, whose strain energy is the learned potential's, at the chemical potentials given, which are in the middle of any range that is left free, and against the pure element for any added atoms. That with no reservoir has each cell at the potentials that favour it least, of those that the two crystals allow with the difference between the two mixed elements held as given. A relaxation has settled once its forces are under 0.12 eV/Å and the next step promises under 0.03 eV, or once they are under 0.35 eV/Å and two steps have gained under 0.03 eV.", "check_against_measurements": {"summary": "This method failed its comparison with measurements on such contacts. Against published electron barriers of 13 contacts on GaN and AlN, it was 1.16 eV off (root mean square), though studies of n-type and p-type layers differ by more than that among themselves. Within one study, the difference between two contacts was 1.00 eV off, which is worse than the 0.42 eV of predicting none. AlGaN₂, BN, most compounds and interface energies are unchecked. That comparison came before the search was made to favour stoichiometric faces, and a rerun of most of its cases was still worse than predicting none. The calculated gaps of GaN and AlN are 3.15 and 5.61 eV, against a measured 3.43 (Liu et al., MRS Proceedings) and 6.02 (Physical Review B 82, 075208, 2010). So these values are this method's, and aren't known to be a real contact's.", "properties": {}}, "notes": ["with one cell, the barrier is that of the arrangement found, and another search could give a different one", "across this face the ordered alloy is a stack of pure planes, and each face is tried with only three of its four endings, so which parent compound's layer the contact meets, and a surplus of up to a plane, needn't be a preference", "on this polar face the barrier is rough, as the potential's slope in the semiconductor's middle is followed in a straight line to the face", "every interface is clean and at 0 K; the search lets the outer 3 to 4 Å of each crystal mix, which for a reactive metal can take up most or all of the contact, as that may be only 11 Å thick", "the search is short and can miss the lowest arrangement, and the barriers have no image lowering or band bending", "the k-mesh is shifted to leave out the zone's centre, so states at a band's very edge aren't sampled; a negative barrier means that the Fermi level lies in the band, and its size is rough", "VASP supplied the band edges' small steps from the k-mesh to the true extrema, and the spin–orbit shift", "the two mixed elements' chemical potentials differ as the energies of formation of AlN and GaN do, or as nearly as the contact allows", "in choosing the cells, any more or less N than a stoichiometric face has was priced at whichever end of the semiconductor's range of chemical potentials favours it least", "AlGaN₂ is an ordered crystal, which stands for the alloy with equal parts", "the search could add or remove outer atoms, so the element that meets the contact needn't be the one that usually ends this face"], "electron_barrier_eV": 1.34, "hole_barrier_eV": 2.84, "hse06_band_gap_eV": 4.18, "interface_energy_J_per_m2": 1.61, "interface_energy_with_no_reservoir_J_per_m2": 1.61, "values_are": "means over the cells", "cells_without_a_result": 0, "barrier_standard_error_eV": 0.27, "barrier_standard_error_is": "from the 0.27 eV by which such a contact's cells usually scatter", "chemical_potentials_against_the_elements_eV": {"Al": -2.6, "Ga": -0.65, "N": -0.65, "Tl": 0.0}, "cells": [{"contact_face": "(0001)", "contact_strains_percent": [2.8, 2.8], "area_angstrom2": 34.3, "formula": "Al16Ga20N36Tl19", "electron_barrier_eV": 1.34, "hole_barrier_eV": 2.84, "interface_energy_J_per_m2": 1.61, "rough_electron_barrier_at_the_opposite_face_eV": 3.11, "k_mesh": [6, 6, 1], "largest_force_eV_per_angstrom": 0.082, "relaxation_settled": true, "thickest_mixed_layer_angstrom": 0.0, "contact_atoms": 19, "contact_atoms_over_3.6_angstrom_from_the_semiconductors": 12, "structure_from_the_learned_potential": {"lattice_angstrom": [[6.291, 0.0, 0.0], [-3.145, 5.448, 0.0], [1.241, 1.651, 39.939]], "species": ["Tl", "Tl", "Tl", "Tl", "Tl", "Tl", "Tl", "N", "N", "N", "N", "Ga", "Ga", "Ga", "Ga", "N", "N", "N", "N", "Al", "Al", "Al", "Al", "N", "N", "N", "N", "Ga", "Ga", "Ga", "Ga", "N", "N", "N", "N", "Al", "Al", "Al", "Al", "N", "N", "N", "N", "Ga", "Ga", "Ga", "Ga", "N", "N", "N", "N", "Al", "Al", "Al", "Al", "N", "N", "N", "N", "Ga", "Ga", "Ga", "Ga", "N", "N", "N", "N", "Al", "Al", "Al", "Al", "N", "N", "N", "N", "Ga", "Ga", "Ga", "Ga", "Tl", "Tl", "Tl", "Tl", "Tl", "Tl", "Tl", "Tl", "Tl", "Tl", "Tl", "Tl"], "cartesian_positions_angstrom": [[3.019, 0.2, -16.043], [-0.123, 2.002, -15.838], [3.016, 3.819, -15.842], [1.578, 2.72, -12.828], [4.713, 2.72, -12.826], [0.009, 0.003, -12.827], [0.008, 5.438, -12.82], [3.143, -0.002, -10.486], [1.57, 2.722, -10.485], [6.289, -0.002, -10.485], [4.716, 2.722, -10.484], [3.144, 1.814, -9.856], [1.572, 4.538, -9.857], [-1.575, 4.539, -9.856], [-0.002, 1.815, -9.856], [1.573, 4.539, -7.886], [3.145, 1.815, -7.887], [-1.573, 4.539, -7.886], [-0.0, 1.815, -7.886], [1.572, 2.723, -7.323], [4.718, 2.723, -7.323], [3.145, 5.447, -7.323], [-0.0, 5.447, -7.323], [-0.001, -0.0, -5.424], [-1.574, 2.724, -5.424], [3.144, -0.0, -5.425], [1.572, 2.724, -5.424], [1.572, 4.54, -4.764], [3.144, 1.816, -4.764], [-1.574, 4.54, -4.763], [-0.001, 1.816, -4.764], [1.573, 4.54, -2.798], [3.145, 1.816, -2.798], [-1.573, 4.54, -2.798], [0.0, 1.816, -2.798], [0.0, 0.0, -2.226], [-1.573, 2.724, -2.226], [3.145, 0.0, -2.226], [1.573, 2.724, -2.226], [0.0, 0.0, -0.334], [-1.573, 2.724, -0.334], [3.145, 0.0, -0.334], [1.573, 2.724, -0.334], [1.573, 4.54, 0.334], [3.145, 1.816, 0.334], [-1.573, 4.54, 0.334], [0.0, 1.816, 0.334], [1.573, 4.54, 2.3], [3.145, 1.816, 2.3], [-1.573, 4.54, 2.3], [0.0, 1.816, 2.3], [0.0, 0.0, 2.872], [-1.573, 2.724, 2.872], [3.145, 0.0, 2.872], [1.573, 2.724, 2.872], [-0.002, -0.0, 4.776], [-1.574, 2.726, 4.776], [3.144, 0.001, 4.778], [1.572, 2.724, 4.776], [1.572, 4.54, 5.42], [3.146, 1.818, 5.42], [-1.575, 4.542, 5.42], [-0.001, 1.817, 5.417], [-1.575, 4.543, 7.406], [1.572, 4.536, 7.407], [3.149, 1.817, 7.406], [0.0, 1.816, 7.397], [4.725, 2.726, 7.945], [3.141, 5.453, 7.947], [1.57, 2.718, 7.946], [3.145, 0.001, 7.941], [4.733, 2.735, 9.863], [1.57, 2.705, 9.865], [3.144, 0.001, 9.863], [3.128, 5.457, 9.866], [-0.002, 1.816, 10.594], [3.155, 1.819, 10.49], [-1.582, 4.549, 10.498], [1.567, 4.528, 10.489], [4.294, 1.867, 13.138], [1.112, 0.155, 13.142], [1.042, 3.678, 13.162], [0.043, 1.887, 15.741], [3.204, 3.698, 15.775], [3.2, 0.079, 15.833], [1.094, 0.057, 18.522], [4.229, 1.894, 18.559], [1.109, 3.704, 18.521], [0.06, 1.896, 21.224], [3.156, 3.741, 21.241], [3.159, 0.051, 21.24]]}, "structure_relaxed_in_r2scan": {"lattice_angstrom": [[6.291, 0.0, 0.0], [-3.145, 5.448, 0.0], [1.19, 1.631, 39.792]], "species": ["Tl", "Tl", "Tl", "Tl", "Tl", "Tl", "Tl", "N", "N", "N", "N", "Ga", "Ga", "Ga", "Ga", "N", "N", "N", "N", "Al", "Al", "Al", "Al", "N", "N", "N", "N", "Ga", "Ga", "Ga", "Ga", "N", "N", "N", "N", "Al", "Al", "Al", "Al", "N", "N", "N", "N", "Ga", "Ga", "Ga", "Ga", "N", "N", "N", "N", "Al", "Al", "Al", "Al", "N", "N", "N", "N", "Ga", "Ga", "Ga", "Ga", "N", "N", "N", "N", "Al", "Al", "Al", "Al", "N", "N", "N", "N", "Ga", "Ga", "Ga", "Ga", "Tl", "Tl", "Tl", "Tl", "Tl", "Tl", "Tl", "Tl", "Tl", "Tl", "Tl", "Tl"], "cartesian_positions_angstrom": [[3.013, 0.166, -16.106], [-0.124, 1.994, -15.92], [3.014, 3.82, -15.912], [1.567, 2.71, -12.82], [4.697, 2.733, -12.816], [-0.012, 0.011, -12.819], [-0.002, 5.437, -12.809], [3.145, 0.0, -10.472], [1.572, 2.724, -10.468], [6.29, -0.002, -10.468], [4.718, 2.722, -10.466], [3.144, 1.817, -9.854], [1.573, 4.538, -9.855], [-1.574, 4.539, -9.855], [0.0, 1.815, -9.854], [1.572, 4.54, -7.875], [3.145, 1.815, -7.875], [-1.573, 4.54, -7.875], [-0.0, 1.815, -7.874], [1.572, 2.724, -7.322], [4.718, 2.723, -7.322], [3.145, 5.448, -7.322], [-0.0, 5.448, -7.321], [-0.0, -0.001, -5.417], [-1.573, 2.724, -5.417], [3.145, -0.0, -5.417], [1.572, 2.724, -5.417], [1.572, 4.54, -4.768], [3.145, 1.816, -4.768], [-1.573, 4.54, -4.768], [-0.0, 1.816, -4.768], [1.573, 4.54, -2.798], [3.145, 1.816, -2.798], [-1.573, 4.54, -2.798], [0.0, 1.816, -2.798], [0.0, 0.0, -2.226], [-1.573, 2.724, -2.226], [3.145, 0.0, -2.226], [1.573, 2.724, -2.226], [0.0, 0.0, -0.334], [-1.573, 2.724, -0.334], [3.145, 0.0, -0.334], [1.573, 2.724, -0.334], [1.573, 4.54, 0.334], [3.145, 1.816, 0.334], [-1.573, 4.54, 0.334], [0.0, 1.816, 0.334], [1.573, 4.54, 2.3], [3.145, 1.816, 2.3], [-1.573, 4.54, 2.3], [0.0, 1.816, 2.3], [0.0, 0.0, 2.872], [-1.573, 2.724, 2.872], [3.145, 0.0, 2.872], [1.573, 2.724, 2.872], [-0.0, 0.001, 4.773], [-1.572, 2.726, 4.773], [3.146, 0.002, 4.773], [1.574, 2.725, 4.773], [1.573, 4.54, 5.428], [3.147, 1.818, 5.428], [-1.572, 4.543, 5.428], [0.001, 1.817, 5.427], [-1.572, 4.547, 7.398], [1.572, 4.54, 7.398], [3.15, 1.82, 7.398], [0.002, 1.818, 7.396], [4.724, 2.731, 7.962], [3.143, 5.451, 7.967], [1.574, 2.723, 7.965], [3.148, 0.004, 7.965], [4.732, 2.741, 9.864], [1.577, 2.716, 9.869], [3.15, 0.007, 9.868], [3.136, 5.451, 9.871], [0.004, 1.818, 10.585], [3.154, 1.822, 10.545], [-1.569, 4.552, 10.558], [1.569, 4.539, 10.555], [4.338, 1.99, 13.119], [1.156, 0.218, 13.139], [1.132, 3.764, 13.204], [0.015, 1.87, 15.714], [3.204, 3.694, 15.718], [3.191, 0.109, 15.756], [1.051, 0.009, 18.419], [4.196, 1.841, 18.526], [1.086, 3.698, 18.385], [0.059, 1.78, 21.104], [3.091, 3.655, 21.125], [3.118, -0.089, 21.112]]}}], "run_times": ["structure search with the learned potential PET-MAD (91 atoms): 436 s on 16 vCPUs (Intel Xeon).", "r²SCAN relaxation in our DFT code (91 atoms): 168 s on 16 vCPUs (AMD EPYC).", "r²SCAN single point in our DFT code (91 atoms): 214 s on 16 vCPUs (AMD EPYC)."]}